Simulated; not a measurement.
{"formula": "Na3MnSiO4(CO3)", "space_group": "P2_1/m", "property": "electric field gradients and quadrupole couplings", "method": {"name": "r²SCAN+U (U = 1.7 eV on Mn)", "program": "dft", "known_error": "In our tests on 74 crystals, none a known magnet or with a U, 83 quadrupole couplings lay typically 10% from the measured ones, but small ones can be far off, and in four salts with nearly degenerate d orbitals Fe's Mössbauer splittings were mostly 1.6 to 3 times too large."}, "notes": ["The gradients are for atoms at rest. Vzz is the tensor's principal value of largest size. A coupling is the size of eQVzz/h, for the isotope's tabulated quadrupole moment Q (Stone, IAEA, INDC(NDS)-0833, 2021). A site's number counts its element's sites in the structure's order.", "The gradients are those of the magnetic state, whose order, uneven filling of the orbitals or slight distortion can give a site a gradient or an asymmetry that the structure's symmetry forbids. Where it makes a site's atoms differ, the largest is given. An NQR line leaves out the hyperfine field of that order, which would split it.", "The remaining notes are on the crystal's structure and ground state.", "In our tests on oxides, the gap in r²SCAN with a U missed measured ones by 0.5 eV on average, and was about as often too wide as too narrow.", "r²SCAN+U can choose the wrong magnetic order, or give one to a crystal that really has none."], "caution": "Some of these results are doubtful; see the notes after them.", "structure": {"cell": {"a": 5.186, "b": 6.398, "c": 9.046, "beta": 90.67}, "sites": [["Na", "2e", 0.2208, 0.25, 0.0942], ["Na", "4f", 0.2591, 0.5045, 0.7371], ["Mn", "2e", 0.7822, 0.25, 0.6466], ["Si", "2e", 0.312, 0.25, 0.427], ["C", "2e", 0.7186, 0.25, 0.945], ["O", "2e", 0.162, 0.25, 0.5804], ["O", "2e", 0.4917, 0.25, 0.8896], ["O", "2e", 0.6267, 0.25, 0.4572], ["O", "2e", 0.7604, 0.25, 0.0847], ["O", "2e", 0.9177, 0.25, 0.8578], ["O", "4f", 0.249, 0.0485, 0.3201]], "relaxed_in": "r²SCAN+U (U = 1.7 eV on Mn)", "starting_structure": "a calculated one from the Materials Project"}, "values": {"sites": {"Na1": {"Vzz_1e21_V_per_m2": 1.58, "asymmetry": 0.92, "Vzz_axis": "along b", "isotope": "23Na", "quadrupole_coupling_size_MHz": 3.98, "highest_NQR_line_MHz": 2.25}, "Na2": {"Vzz_1e21_V_per_m2": -1.69, "asymmetry": 0.34, "Vzz_axis": "towards a neighbouring O", "isotope": "23Na", "quadrupole_coupling_size_MHz": 4.24, "highest_NQR_line_MHz": 2.16}, "Mn": {"Vzz_1e21_V_per_m2": 2.97, "asymmetry": 0.97, "isotope": "55Mn", "quadrupole_coupling_size_MHz": 23.7, "highest_NQR_line_MHz": 6.3}, "Si": {"Vzz_1e21_V_per_m2": -1.83, "asymmetry": 0.34}, "C": {"Vzz_1e21_V_per_m2": 2.95, "asymmetry": 0.24}, "O1": {"Vzz_1e21_V_per_m2": 5.37, "asymmetry": 0.37, "isotope": "17O", "quadrupole_coupling_size_MHz": 3.33, "highest_NQR_line_MHz": 0.973}, "O2": {"Vzz_1e21_V_per_m2": -11.6, "asymmetry": 0.99, "isotope": "17O", "quadrupole_coupling_size_MHz": 7.2, "highest_NQR_line_MHz": 1.91}, "O3": {"Vzz_1e21_V_per_m2": 6.58, "asymmetry": 0.89, "isotope": "17O", "quadrupole_coupling_size_MHz": 4.07, "highest_NQR_line_MHz": 1.1}, "O4": {"Vzz_1e21_V_per_m2": 12.1, "asymmetry": 0.89, "isotope": "17O", "quadrupole_coupling_size_MHz": 7.48, "highest_NQR_line_MHz": 2.01}, "O5": {"Vzz_1e21_V_per_m2": 11.5, "asymmetry": 0.21, "isotope": "17O", "quadrupole_coupling_size_MHz": 7.14, "highest_NQR_line_MHz": 2.12}, "O6": {"Vzz_1e21_V_per_m2": 6.46, "asymmetry": 0.28, "isotope": "17O", "quadrupole_coupling_size_MHz": 4.0, "highest_NQR_line_MHz": 1.18}}}, "ground_state": {"method": "r²SCAN+U", "program": "dft", "energy_above_hull_meV_per_atom": 0, "magnetic_order": "antiferromagnetic"}, "notes_on_the_results": {"notes": ["Where the asymmetry is near 1, Vzz's sign and axis say little.", "The remaining notes are on the crystal's structure and ground state.", "The electrons with a U may settle in several states, and this is the lowest that a search found in this cell."]}, "run_times": {"this_property": ["r²SCAN+U single point with electric field gradients (52 atoms, 64 k-points, spin-polarised): 2.4 min on 16 vCPUs (Intel Xeon)."]}}